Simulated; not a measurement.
{"formula": "La2CoCuC", "space_group": "P4/mmm", "property": "magnetic ground state among collinear orders", "method": {"name": "r²SCAN", "program": "dft", "known_error": "On metals of V to Ni other than oxides and halides in our tests, it told rightly whether a magnet has a net moment or is an antiferromagnet in 82 of 96, made strong magnets' net moments 14% too large on average, and gave moments to 13 of 22 that have no magnetic order. Its competing phases and elements may have used any of our builds. Put on one zero, their energies agreed within 0.13 meV per atom in nine of ten, but about one magnetic run in fifty ended in another state."}, "notes": ["The moments are spins alone, and a site's is that within a sphere whose radius is about 0.4 of its atom's shortest bond.", "r²SCAN puts the magnetic metals Cr, Fe and Co too low in energy beside many of their compounds, so one that has been made can seem unstable, most of all where that element is among its competing phases.", "Plain r²SCAN's moments in the antiferromagnetic metals that we tested were about right where the measured ones are large, but 1 to 2 μB too high where those are about 2 μB or less. Plain r²SCAN also gives moments, small or large, to many metals that have no magnetic order."], "caution": "Some of these results are doubtful; see the notes after them.", "values": {"magnetic_order": "antiferromagnetic", "kind_of_order_is_decided_in_this_method": true, "net_moment_μB_per_formula_unit": 0.0, "site_moments_μB": {"Co": [0.99, -0.99]}, "list_of_orders": [{"order": "the ground state's order (spins opposed in all of the Co–Co pairs at 3.60 Å and none at 5.31 Å)", "energy_meV_per_magnetic_atom": -24}, {"order": "spins opposed in all of the Co–Co pairs at 3.60 Å and half at 5.31 Å", "energy_meV_per_magnetic_atom": -14.1}, {"order": "spins opposed in all of the Co–Co pairs at 3.60 Å and all at 5.31 Å (0.8 μB on Co)", "energy_meV_per_magnetic_atom": -11.0}, {"order": "no moments", "energy_meV_per_magnetic_atom": 0}]}, "structure": {"cell": {"a": 5.324, "c": 3.617}, "sites": [["La", "2e", 0, 0.5, 0.5], ["Co", "1a", 0, 0, 0], ["Cu", "1c", 0.5, 0.5, 0], ["C", "1b", 0, 0, 0.5]], "relaxed_in": "r²SCAN", "starting_structure": "a calculated one from the Alexandria database"}, "ground_state": {"method": "r²SCAN", "program": "dft", "energy_above_hull_meV_per_atom": 30}, "notes_on_the_results": {"notes": ["By their coarse meshes of k-points, the list's energies can be several meV off.", "Spins are opposed in all of the Co–Co pairs at 3.62 Å. The spins form alternating (001) layers, 3.6 Å apart.", "This is the lowest state found from eight collinear starts. The list's distances and energies, per Co, are from rougher runs with fewer k-points, on the structure relaxed from parallel spins. With the two compared states relaxed and with the full k-points, this state lies 28 meV per Co below the state without moments."]}}